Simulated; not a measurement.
{"formula": "Gd3NSe3", "space_group": "Pnma", "property": "effective masses", "method": {"name": "r²SCAN without spin–orbit coupling or phonons, as the bare bands' conductivity masses, averaged over each edge's carriers at 300 K", "program": "The DFT code and BoltzTraP2 26.3.1", "known_error": "We have no test on magnets, whose masses depend strongly on the functional."}, "notes": ["A carrier's mass is the harmonic mean over directions.", "The distance to the next band is the least at one k-point, among the states within 0.1 eV of the edge.", "A density-of-states mass is that of one band with both spins which would hold as many carriers.", "Spin–orbit coupling on its heavy atoms can change the masses markedly.", "The moments are held in their order, which a real crystal may have lost at 300 K. Another order, even of nearly the same energy, can halve or double a heavy mass.", "The remaining notes are on the crystal's structure and ground state.", "The gap in r²SCAN is typically 20 to 30% too narrow, by our tests.", "r²SCAN can choose the wrong magnetic order, or give one to a crystal that really has none."], "caution": "The crystal's structure or ground state is in some doubt; see the notes after the results.", "structure": {"cell": {"a": 12.657, "b": 4, "c": 13.221}, "sites": [["Gd", "4c", 0.0433, 0.25, 0.1512], ["Gd", "4c", 0.0642, 0.25, 0.6326], ["Gd", "4c", 0.2041, 0.25, 0.8587], ["N", "4c", 0.0375, 0.25, 0.7963], ["Se", "4c", 0.096, 0.25, 0.3958], ["Se", "4c", 0.2768, 0.25, 0.1878], ["Se", "4c", 0.3708, 0.25, 0.4944]], "relaxed_in": "r²SCAN", "starting_structure": "a calculated one from the Materials Project"}, "values": {"electron_mass_mₑ": 0.61, "electron_masses_by_direction_mₑ": {"along b": 0.28, "along c": 1.2, "along a": 1.8}, "electron_density_of_states_mass_mₑ": 0.76, "effective_density_of_conduction_states_at_300_K_per_cm3": 1.7e+19, "conduction_bottom_at": "Γ", "distance_to_the_next_conduction_band_of_its_spin_eV": 0.09, "distance_to_the_conduction_bottom_of_the_other_spin_eV": 0.01, "hole_mass_mₑ": 1.2, "hole_masses_by_direction_mₑ": {"along c": 0.74, "along b": 1.7, "along a": 1.8}, "hole_density_of_states_mass_mₑ": 0.96, "effective_density_of_valence_states_at_300_K_per_cm3": 2.4e+19, "valence_top_at": "Γ", "distance_to_the_next_valence_band_of_its_spin_eV": 0.0, "distance_to_the_valence_top_of_the_other_spin_eV": 0.09}, "ground_state": {"method": "r²SCAN", "program": "dft", "energy_above_hull_meV_per_atom": 0, "magnetic_order": "ferrimagnetic", "kind_of_order_is_decided_in_this_method": false}, "notes_on_the_results": {"notes": ["The remaining notes are on the crystal's structure and ground state.", "Learned potentials relaxed some other structures of this formula and put them higher, and DFT didn't calculate them, so one may still be lower.", "The magnetic order is undecided, since the lowest states are too close to rank with confidence.", "The gap depends on the order: in r²SCAN and on the same k-points, another state, with opposed spins and no net moment, has a gap that is 0.07 eV wider."]}, "run_times": {"this_property": ["r²SCAN single point with band energies, 10 runs (28 atoms, 81 k-points, spin-polarised): from 54 s (bands at 24 k-points) to 4.0 min (bands at 160 k-points) on 16 vCPUs (AMD EPYC), summing to 25 min.", "BoltzTraP2, band interpolation and Boltzmann transport (28 atoms, 18 bands, 491 irreducible k-points): 15 s on 4 vCPUs (AMD EPYC).", "Together these used 6.6 vCPU-hours."]}}